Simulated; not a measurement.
{"formula": "Pd3Pt2Au4", "space_group": "C2/m", "property": "relaxed structure and formation energy", "method": {"name": "r²SCAN", "program": "our DFT code", "known_error": "On alloys and other crystals with few anions or none in our tests, it missed measured formation enthalpies by 0.05 eV per atom and volumes by 1.5% on average. Its competing phases and elements may have used any of our builds. Put on one zero, their energies agreed within 0.13 meV per atom in nine of ten, but about one magnetic run in fifty ended in another state."}, "notes": ["A learned potential took the relaxation's first steps, and DFT finished it. No distortion of lower symmetry was looked for, except any that an order of spins or orbitals brings, so the crystal may be unstable against one.", "The values with spin–orbit coupling rest on a further run, with no atom moved. All the others leave it out. In our tests on six compounds, our DFT code and VASP differed by 0.01 eV per atom on average in the coupling's effect on the formation energy.", "The hull is built from a list of measured and predicted phases of these elements, in the same method. Most of those were relaxed by a learned potential and then loosely by DFT, which in a few left the potential's cell as it was.", "In our tests the cohesive energies of 22 transition metals missed by 0.4 eV per atom on average, and a compound carries its elements' errors in proportion.", "The states at the Fermi level are averaged over about 0.1 eV.", "A label such as Pd1 counts that element's sites, in the structure's order.", "The formation energy is relative to fcc Pd (ferromagnetic in r²SCAN, unlike the real metal; the moments lower that metal by about 10 meV per Pd atom), fcc Pt and fcc Au.", "Our list of phases has no other structure of this formula, so none was compared."], "values": {"formation_energy_eV_per_atom": -0.028, "energy_above_hull_meV_per_atom": 57, "cohesive_energy_eV_per_atom": 4.18, "band_gap_eV": 0.0, "states_at_fermi_level_per_eV_per_atom": 0.71, "unenhanced_sommerfeld_coefficient_mJ_per_K2_per_mol_of_atoms": 1.68, "density_g_per_cm3": 17.15, "volume_Å3_per_atom": 16.1, "magnetic_order": "none", "formation_energy_with_spin_orbit_eV_per_atom": -0.038, "band_gap_with_spin_orbit_eV": 0.0, "states_at_fermi_level_with_spin_orbit_per_eV_per_atom": 0.7, "dimensions_of_bonding": 3, "is_polar": false, "nearest_neighbours_Å": {"Pd–Au": 2.78, "Pd–Pt": 2.79, "Pt–Au": 2.83}, "neighbours": {"Pd1": "4 Pt at 2.81 Å, 2 Pd at 2.83 Å and 6 Au at 2.85 Å [cuboctahedron]", "Pd2": "5 Au (1 at 2.78, 2 at 2.80 and 2 at 2.81 Å), 2 Pt at 2.79 Å and 5 Pd (2 at 2.83, 2 at 2.85 and 1 at 2.94 Å) [cuboctahedron]", "Pt": "4 Pd (2 at 2.79 and 2 at 2.81 Å), 6 Au (3 at 2.83, 2 at 2.86 and 1 at 2.91 Å) and 2 Pt at 2.83 Å [cuboctahedron]", "Au1": "3 Pt at 2.83 Å, 6 Au (2 at 2.83, 2 at 2.85 and 2 at 2.88 Å) and 3 Pd at 2.85 Å [cuboctahedron]", "Au2": "5 Pd (1 at 2.78, 2 at 2.80 and 2 at 2.81 Å), 4 Au (2 at 2.83 and 2 at 2.88 Å) and 3 Pt (2 at 2.86 and 1 at 2.91 Å) [cuboctahedron]"}, "lowest_mixture_of_other_formulas": [{"formula": "Pd4Au7", "space_group": "P-1", "share_of_atoms": 0.407, "formation_energy_eV_per_atom": -0.107, "structure_is_by_analogy": true}, {"formula": "PdAu", "space_group": "I4_1/amd", "share_of_atoms": 0.37, "formation_energy_eV_per_atom": -0.111, "structure_is_from": "our own calculations"}, {"formula": "Pt", "share_of_atoms": 0.222}], "energy_above_that_mixture_meV_per_atom": 57}, "structure": {"cell": {"a": 9.466, "b": 2.831, "c": 11.663, "beta": 111.96}, "sites": [["Pd", "2a", 0, 0, 0], ["Pd", "4i", 0.111, 0, 0.4393], ["Pt", "4i", 0.4432, 0, 0.7792], ["Au", "4i", 0.2205, 0, 0.8872], ["Au", "4i", 0.3364, 0, 0.3405]], "relaxed_in": "r²SCAN", "before_relaxation": {"source": "a calculated one from the Alexandria database", "space_group": "C2/m", "cell": {"a": 9.561, "b": 2.848, "c": 11.791, "beta": 111.75}, "sites": [["Pd", "2a", 0, 0, 0], ["Pd", "4i", 0.111, 0, 0.439], ["Pt", "4i", 0.4431, 0, 0.7793], ["Au", "4i", 0.2203, 0, 0.8871], ["Au", "4i", 0.3364, 0, 0.3404]]}}, "notes_on_the_results": {"notes": ["No lower state came from starting with parallel or opposed spins."]}, "run_times": {"relaxation_and_ground_state": ["The learned potential PET-MAD, first guess at the structure, which DFT may not use (9 atoms): 11 s on 4 vCPUs (Intel Xeon).", "Our DFT code, r²SCAN single point, 9 runs (9 atoms): from 15 s (240 k-points, light settings) to 39 s (216 k-points, spin-polarised, light settings) on 4 vCPUs (AMD EPYC), summing to 3.5 min.", "Our DFT code, r²SCAN single point, 5 runs: from 13 s (9 atoms, 735 k-points) to 27 s (18 atoms, 160 k-points, spin-polarised, light settings) on 16 vCPUs (AMD EPYC), summing to 1.9 min.", "Our DFT code, r²SCAN relaxation, 2 runs (9 atoms): 14 s (320 k-points, 5 steps) and 24 s (735 k-points, 6 steps) on 16 vCPUs (AMD EPYC).", "Our DFT code, r²SCAN single point with band energies (9 atoms, 405 k-points, bands at 462 k-points): 20 s on 16 vCPUs (AMD EPYC).", "Our DFT code, r²SCAN single point with density of states (9 atoms, 144 k-points, 1,152-point k-mesh for the density of states): 13 s on 16 vCPUs (AMD EPYC).", "Our DFT code, r²SCAN+SOC single point with density of states (9 atoms, 144 k-points, 1,152-point k-mesh for the density of states): 40 s on 16 vCPUs (AMD EPYC).", "Together these used 74 vCPU-minutes."]}}